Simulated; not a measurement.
{"formula": "YbBiO2I", "space_group": "P2_1/m", "property": "effective masses", "method": {"name": "r²SCAN without spin–orbit coupling or phonons, as the bare bands' conductivity masses, averaged over each edge's carriers at 300 K", "program": "The DFT code and BoltzTraP2 26.3.1"}, "notes": ["A carrier's mass is the harmonic mean over directions.", "The distance to the next band is the least at one k-point, among the states within 0.1 eV of the edge.", "Spin–orbit coupling on its heavy atoms can change the masses markedly.", "Values are capped at 50 mₑ. A heavier mass is only rough, and the interpolation's noise can make it far too light.", "r²SCAN puts ytterbium's filled 4f states too high, so the holes here may be theirs where a real crystal's aren't.", "Coordinates of k are in the reciprocal axes of the conventional cell.", "The remaining notes are on the crystal's structure and ground state.", "r²SCAN binds trivalent Yb too weakly, by about 0.6 eV for each Yb atom beyond its usual error, and divalent YbCl₂ by 0.4, in our tests against measurement.", "r²SCAN puts ytterbium's filled 4f states too high, so the real gap may be much wider than r²SCAN's.", "The ground state's two gaps alone don't show whether spin–orbit coupling has inverted the bands."], "caution": "Some of these results are doubtful; see the notes after them.", "structure": {"cell": {"a": 7.282, "b": 4.131, "c": 7.859, "beta": 104.58}, "sites": [["Yb", "2e", 0.1552, 0.25, 0.4208], ["Bi", "2e", 0.1535, 0.25, 0.904], ["O", "2e", 0.9887, 0.25, 0.1127], ["O", "2e", 0.988, 0.25, 0.6354], ["I", "2e", 0.5495, 0.25, 0.2936]], "relaxed_in": "r²SCAN", "starting_structure": "a calculated one from the Open Quantum Materials Database"}, "values": {"electron_mass_mₑ": 1.2, "electron_masses_by_direction_mₑ": {"along b": 0.87, "at 7° from [10−1]": 0.93, "at 3° from [101]": 4.9}, "electron_density_of_states_mass_mₑ": 3.6, "effective_density_of_conduction_states_at_300_K_per_cm3": 1.7e+20, "conduction_bottom_at": "near k = (0.16, 0.36, 0.23)", "distance_to_the_next_conduction_band_eV": 0.26, "hole_mass_mₑ": "over 50", "hole_masses_by_direction_mₑ": {"along b": "over 50", "at 18° from the normal to the ab plane": "over 50", "at 18° from a": "over 50"}, "hole_density_of_states_mass_mₑ": "over 50", "valence_top_at": "near k = (0.13, 0.31, −0.32)", "distance_to_the_next_valence_band_eV": 0.0}, "ground_state": {"method": "r²SCAN", "program": "dft", "energy_above_hull_meV_per_atom": 173, "magnetic_order": "none"}, "notes_on_the_results": {"notes": ["The valence band comes within 0.02 eV of its top at a point near k = (0.16, 0.36, 0.23) too.", "Holes, whose edge lies at a point near k = (0.13, 0.31, −0.32): 74 mₑ along b, 130 at 18° from the normal to the ab plane and 240 at 18° from a, with a harmonic mean of 120. Their band comes within 0.02 eV of that edge at a point near k = (0.16, 0.36, 0.23), where the gap counts as direct. Their density-of-states mass, with all bands and valleys, is 55 mₑ. At the edge's own wavevector, the next band lies 0.05 eV lower. Among the states within 0.1 eV of the edge, that vertical distance falls to zero.", "Spin–orbit coupling may invert these bands, which would make these masses false.", "The gap of these bands, 0.14 eV, is well under HSE06's, 1.21, so their edges may be other states than the real ones, or have other shapes.", "The remaining notes are on the crystal's structure and ground state.", "Another structure of this formula, one built by analogy with a form of CaBiO₂I, in space group I4mm, lies 20 meV per atom below the crystal."], "on_the_method": {"known_error": "We have no test on bands as narrow as its holes', whose masses depend strongly on the functional, and whose real carriers often hop as small polarons."}}, "run_times": {"this_property": ["r²SCAN single point with band energies, 5 runs (10 atoms, 100 k-points): from 8 s (bands at 262 k-points) to 23 s (bands at 320 k-points) on 16 vCPUs (Intel Xeon), summing to 76 s.", "r²SCAN single point with band energies (10 atoms, 100 k-points, bands at 2 k-points): 16 s on 4 vCPUs (Intel Xeon).", "BoltzTraP2, band interpolation and Boltzmann transport (10 atoms, 16 bands, 584 irreducible k-points): 9 s on 4 vCPUs (Intel Xeon).", "Together these used 22 vCPU-minutes."]}}